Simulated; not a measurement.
{"material": "amorphous SiO₂/largely crystalline HfO₂ with an oxide layer of 75% Y and 25% Mg", "family": "dipole layers between amorphous silica and largely crystalline hafnia", "design": {"dopant": "Mg", "codopant": "Y", "share": 75}, "added_cations_1e14_per_cm2": {"Mg": 1.81, "Y": 5.44}, "method": "Learned potentials made this structure. NEP89 quenched the two films, and PET-MAD relaxed them, and then, with every mass set to 25 u, melted the middle of the stack at 5000 K, held it at 3200 K for 4.5 ps, cooled it to 1400 K in 9 ps and then to 100 K, and relaxed it. r²SCAN at 500 eV (PAW, Γ point, dipole correction) then relaxed it for up to 12 steps, towards 0.12 eV/Å. Atoms tagged 0 stayed where the potentials put them, and those tagged 2 moved as one body. The undoped stacks' and crystalline oxides' values were calculated beforehand in the DFT code, with the same PAW files. A threshold shift is the vacuum step of a blank, which is the same stack with a layer of HfO₂, less this stack's.", "check_against_measurements": "This method missed its check: for six elements, differences between mean shifts were 0.32 V off, where 0.25 was allowed and predicting no change gives 0.44. That supports a large change's direction, and not its size. The other quantities are unchecked. Measured with Y alone, in other stacks: −0.14 V for 0.1 nm of its oxide, and −0.22 V for 0.7 nm (Zheng et al., IEEE Transactions on Electron Devices, 2022).", "limits": "There is no silicon channel, gate metal or fixed charge, and the layer was put at the interface by hand. The potentials have no explicit long-range electrostatics. PET-MAD's energies favour large dipoles more than r²SCAN's do, so it probably exaggerates differences between layers. The slab's free faces can set its gap. The melt's height is fixed by an assumed volume for each oxide, which the added thickness mostly repeats.", "note": "This is one small glass. Its step scatters from glass to glass by 0.6 to 1.2 V, depending on the layer, so only the mean of many is a prediction. A state's shares are as the DFT code divides it among the atoms, and another division would give other shares.", "zero_of_the_shifts": "The blank only adds HfO₂ to HfO₂, which should shift nothing, yet its vacuum step lies 0.26 ± 0.05 V from that of the stack with no layer, for an unknown cause. So the zero of these shifts is unsure by about that much, and those from the blank were mostly more negative than the measured ones.", "threshold_shift_of_all_cells_V": {"mean": -0.417, "standard_error": 0.074, "cells": 127, "mean_from_the_stack_with_no_layer": -0.151}, "r2SCAN": {"vacuum_step_hafnia_less_silica_eV": -0.021, "slab_gap_eV": 3.95, "highest_filled_state_shares": {"O": 0.96, "Si": 0.01, "Hf": 0.02, "Y": 0.01, "Mg": 0.0}, "lowest_empty_state_shares": {"O": 0.69, "Si": 0.26, "Hf": 0.01, "Y": 0.04, "Mg": 0.0}, "threshold_shift_V": -1.656, "largest_force_left_eV_per_angstrom": 0.151, "dopants": {"Mg": {"effective_coordination_number": 4.36, "oxygen_bond_angstrom": 2.011, "share_of_its_oxygens_on_Si": 0.25, "share_of_its_oxygens_on_Hf": 0.75}, "Y": {"effective_coordination_number": 4.65, "oxygen_bond_angstrom": 2.227, "share_of_its_oxygens_on_Si": 0.52, "share_of_its_oxygens_on_Hf": 0.65}}, "Si_O_Si_bridges": 41, "oxygens_on_one_Si": 14, "O_O_bonds": 0}, "structure_from_the_learned_potentials": {"cell_angstrom": [10.5, 10.5, 29.0], "elements": "O O O O Si O O Si Si Si O O Si O O O O Si Si O O O O O Si Si O Si O O O O O Si Si Si O Si Si Si Si O O O O O O Si O O O O O O O O O O Si Si Si O O Si O O Si O O O Si O O O Hf O O Hf O O O Hf O O Hf O Hf Hf O O O O Hf Hf Hf O O O Hf Hf O O O O O O O Hf Hf Hf Hf O O Hf Hf O O O O Hf O O Hf Hf O Hf O Hf O O O Hf O O O O O O Hf O O O O O Y Y O Mg Y O Y O O O Y O O Y O O O Mg O", "tags": "0100101111100111011011101001101010000000011100100110101000010000011011102121121212222122211211122112222222111111122211111211211212121212222212111111111111111111111", "positions_angstrom": [[6.782, 2.084, 7.561], [9.662, 8.404, 10.579], [2.41, 1.189, 8.359], [6.141, 0.869, 5.322], [1.211, 5.997, 12.075], [6.708, 7.78, 6.59], [5.261, 7.452, 12.417], [0.179, 1.218, 11.379], [10.255, 4.928, 9.82], [5.678, 8.97, 13.211], [7.621, 2.229, 17.78], [4.824, 8.987, 5.443], [7.979, 6.825, 7.008], [4.946, 4.705, 14.01], [4.982, 5.668, 10.294], [1.122, 5.474, 10.527], [10.348, 5.186, 8.243], [2.815, 1.899, 9.78], [8.583, 7.377, 9.938], [9.706, 1.882, 7.964], [1.494, 2.001, 10.755], [7.044, 8.891, 14.004], [9.027, 5.885, 10.366], [5.014, 4.557, 7.759], [5.272, 0.973, 11.255], [10.426, 5.354, 6.628], [1.465, 5.712, 6.176], [1.765, 2.801, 15.355], [1.702, 9.074, 9.704], [2.702, 5.34, 8.454], [9.793, 3.542, 10.44], [10.083, 3.88, 6.072], [9.963, 1.846, 12.676], [9.359, 0.531, 8.798], [7.016, 2.098, 5.949], [4.957, 0.007, 6.05], [5.346, 5.989, 5.5], [6.513, 0.741, 8.418], [1.21, 9.049, 8.082], [5.143, 7.518, 6.11], [9.977, 2.309, 6.418], [7.058, 7.409, 10.545], [0.628, 10.189, 11.889], [10.484, 5.364, 12.888], [9.336, 6.486, 6.133], [7.905, 10.429, 8.437], [3.765, 0.89, 10.607], [2.366, 6.455, 7.327], [0.948, 1.643, 6.083], [5.606, 10.093, 12.038], [6.217, 1.115, 9.946], [7.331, 5.355, 7.197], [1.261, 7.648, 11.997], [8.602, 1.874, 5.609], [3.592, 3.402, 9.788], [1.222, 7.476, 7.872], [6.362, 3.542, 5.548], [3.753, 7.246, 6.973], [2.174, 0.802, 6.763], [6.044, 6.452, 11.371], [5.979, 4.816, 6.478], [10.334, 9.829, 8.357], [5.356, 10.391, 7.647], [4.13, 4.898, 9.075], [1.809, 9.721, 6.734], [2.664, 5.548, 12.674], [6.539, 5.05, 14.085], [3.577, 0.885, 5.942], [9.503, 0.875, 10.334], [6.864, 5.39, 12.392], [0.716, 8.805, 10.994], [8.545, 7.534, 8.328], [7.552, 5.662, 21.852], [9.333, 9.556, 19.701], [2.3, 6.782, 22.148], [2.328, 9.557, 19.562], [9.325, 4.333, 19.516], [9.302, 1.53, 22.15], [9.106, 4.622, 16.915], [7.55, 8.189, 21.66], [9.205, 1.732, 20.011], [4.05, 4.198, 23.248], [4.042, 2.941, 21.665], [5.8, 8.154, 23.611], [2.3, 1.533, 22.15], [4.315, 9.03, 14.145], [5.802, 6.78, 22.143], [4.049, 9.447, 23.246], [2.303, 5.348, 23.678], [2.244, 7.051, 20.049], [4.273, 4.387, 17.776], [0.547, 8.188, 21.662], [7.572, 8.438, 19.436], [2.128, 0.685, 18.284], [4.092, 3.253, 19.409], [5.803, 5.346, 23.672], [0.548, 2.939, 21.667], [4.063, 7.108, 17.895], [9.281, 0.538, 18.23], [5.801, 1.53, 22.148], [9.301, 2.903, 23.62], [2.298, 8.155, 23.618], [5.8, 0.094, 23.675], [2.301, 0.096, 23.676], [4.05, 0.416, 21.856], [7.55, 2.938, 21.664], [6.012, 4.347, 19.59], [8.815, 3.019, 15.997], [7.619, 3.181, 19.625], [0.5, 3.193, 19.647], [5.888, 0.69, 18.048], [5.454, 9.567, 19.168], [7.568, 9.977, 17.974], [0.55, 9.444, 23.247], [7.551, 9.443, 23.245], [9.301, 0.093, 23.677], [2.168, 1.795, 20.056], [5.195, 0.552, 16.168], [4.008, 1.57, 18.335], [3.43, 0.133, 15.362], [2.894, 9.631, 16.948], [7.551, 0.414, 21.858], [1.021, 8.518, 16.242], [3.942, 8.252, 19.534], [9.3, 8.152, 23.614], [0.554, 8.335, 19.548], [0.403, 1.933, 18.103], [7.552, 4.196, 23.245], [5.85, 7.13, 19.974], [9.299, 5.346, 23.674], [2.136, 4.235, 19.238], [0.551, 4.195, 23.251], [5.973, 1.794, 19.93], [5.799, 2.906, 23.616], [2.203, 4.275, 15.752], [0.551, 0.412, 21.857], [0.552, 5.66, 21.858], [2.299, 2.905, 23.622], [9.302, 6.779, 22.145], [4.042, 8.19, 21.662], [9.287, 7.09, 19.997], [4.05, 5.664, 21.857], [1.46, 9.932, 14.794], [0.13, 2.747, 15.106], [9.998, 0.09, 14.367], [9.047, 3.926, 12.409], [0.449, 9.827, 17.821], [9.331, 6.0, 18.296], [3.744, 6.725, 14.214], [5.354, 2.257, 12.196], [3.679, 3.471, 12.72], [7.66, 3.845, 14.363], [2.275, 1.598, 16.364], [7.696, 7.222, 17.786], [2.426, 5.612, 17.488], [2.243, 7.071, 15.614], [2.636, 2.186, 14.049], [5.837, 5.906, 18.054], [9.698, 8.587, 15.404], [6.636, 6.266, 15.129], [9.096, 0.933, 16.13], [7.825, 7.883, 15.578], [0.55, 7.12, 17.85]]}, "structure_after_r2SCAN": {"cell_angstrom": [10.5, 10.5, 29.0], "elements": "O O O O Si O O Si Si Si O O Si O O O O Si Si O O O O O Si Si O Si O O O O O Si Si Si O Si Si Si Si O O O O O O Si O O O O O O O O O O Si Si Si O O Si O O Si O O O Si O O O Hf O O Hf O O O Hf O O Hf O Hf Hf O O O O Hf Hf Hf O O O Hf Hf O O O O O O O Hf Hf Hf Hf O O Hf Hf O O O O Hf O O Hf Hf O Hf O Hf O O O Hf O O O O O O Hf O O O O O Y Y O Mg Y O Y O O O Y O O Y O O O Mg O", "tags": "0100101111100111011011101001101010000000011100100110101000010000011011102121121212222122211211122112222222111111122211111211211212121212222212111111111111111111111", "positions_angstrom": [[6.782, 2.084, 7.561], [9.696, 8.402, 10.56], [2.41, 1.189, 8.359], [6.141, 0.869, 5.322], [1.238, 6.152, 11.973], [6.708, 7.78, 6.59], [5.122, 7.534, 12.338], [0.148, 1.296, 11.313], [10.192, 4.988, 9.84], [5.454, 9.048, 13.115], [7.317, 2.561, 17.378], [4.824, 8.987, 5.443], [7.979, 6.825, 7.008], [4.862, 4.71, 13.858], [4.976, 5.718, 10.25], [1.044, 5.681, 10.429], [10.348, 5.186, 8.243], [2.776, 1.935, 9.764], [8.558, 7.413, 9.94], [9.706, 1.882, 7.964], [1.433, 2.088, 10.655], [6.819, 9.044, 13.936], [8.913, 5.897, 10.312], [5.014, 4.557, 7.759], [5.242, 1.029, 11.217], [10.426, 5.354, 6.628], [1.465, 5.712, 6.176], [1.591, 3.123, 14.9], [1.763, 9.095, 9.645], [2.702, 5.34, 8.454], [9.839, 3.624, 10.563], [10.083, 3.88, 6.072], [9.899, 1.82, 12.62], [9.359, 0.531, 8.798], [7.016, 2.098, 5.949], [4.957, 0.007, 6.05], [5.346, 5.989, 5.5], [6.513, 0.741, 8.418], [1.21, 9.049, 8.082], [5.143, 7.518, 6.11], [9.977, 2.309, 6.418], [7.026, 7.538, 10.526], [0.658, 10.279, 11.714], [10.525, 5.614, 12.839], [9.336, 6.486, 6.133], [7.905, 10.429, 8.437], [3.708, 0.968, 10.637], [2.366, 6.455, 7.327], [0.948, 1.643, 6.083], [5.542, 10.108, 11.896], [6.162, 1.175, 9.9], [7.331, 5.355, 7.197], [1.367, 7.791, 11.956], [8.602, 1.874, 5.609], [3.593, 3.427, 9.791], [1.222, 7.476, 7.872], [6.362, 3.542, 5.548], [3.753, 7.246, 6.973], [2.174, 0.802, 6.763], [5.993, 6.57, 11.33], [5.979, 4.816, 6.478], [10.334, 9.829, 8.357], [5.356, 10.391, 7.647], [4.13, 4.898, 9.075], [1.809, 9.721, 6.734], [2.699, 5.622, 12.455], [6.414, 5.151, 13.985], [3.577, 0.885, 5.942], [9.433, 0.927, 10.314], [6.796, 5.562, 12.364], [0.755, 8.87, 10.929], [8.545, 7.534, 8.328], [7.115, 5.991, 21.42], [8.905, 9.886, 19.307], [1.863, 7.11, 21.716], [1.953, 9.873, 19.131], [8.861, 4.681, 19.177], [8.865, 1.858, 21.718], [9.222, 5.037, 16.592], [7.112, 8.517, 21.228], [8.822, 2.058, 19.587], [3.613, 4.526, 22.816], [3.605, 3.269, 21.233], [5.363, 8.482, 23.179], [1.862, 1.861, 21.718], [4.051, 9.156, 13.956], [5.365, 7.108, 21.711], [3.612, 9.775, 22.814], [1.866, 5.676, 23.246], [1.844, 7.365, 19.622], [3.874, 4.705, 17.361], [0.11, 8.516, 21.23], [7.168, 8.75, 19.051], [1.716, 1.0, 17.842], [3.742, 3.601, 18.991], [5.366, 5.674, 23.24], [0.111, 3.267, 21.235], [3.65, 7.386, 17.432], [8.849, 0.822, 17.834], [5.364, 1.859, 21.716], [8.864, 3.231, 23.188], [1.861, 8.483, 23.186], [5.363, 0.423, 23.243], [1.864, 0.425, 23.244], [3.613, 0.744, 21.424], [7.113, 3.266, 21.232], [5.616, 4.68, 19.16], [8.876, 3.301, 15.94], [7.21, 3.498, 19.222], [0.045, 3.533, 19.212], [5.45, 1.005, 17.617], [4.989, 9.902, 18.697], [7.141, 10.295, 17.569], [0.113, 9.772, 22.815], [7.114, 9.771, 22.813], [8.864, 0.421, 23.244], [1.538, 2.03, 19.582], [4.734, 0.896, 15.755], [3.578, 1.898, 17.978], [3.018, 0.371, 14.919], [2.507, 9.935, 16.561], [7.114, 0.742, 21.426], [0.718, 8.771, 15.887], [3.531, 8.541, 19.093], [8.862, 8.48, 23.182], [0.173, 8.713, 19.158], [-0.21, 2.449, 17.502], [7.115, 4.525, 22.813], [5.425, 7.467, 19.532], [8.862, 5.674, 23.242], [1.746, 4.502, 18.846], [0.114, 4.523, 22.819], [5.557, 2.129, 19.48], [5.362, 3.234, 23.184], [2.18, 4.576, 15.222], [0.114, 0.74, 21.425], [0.115, 5.989, 21.426], [1.862, 3.233, 23.19], [8.865, 7.108, 21.713], [3.605, 8.519, 21.23], [8.864, 7.443, 19.599], [3.612, 5.993, 21.425], [0.996, 10.189, 14.459], [-0.036, 3.284, 14.641], [9.36, 0.02, 14.042], [9.26, 3.97, 12.652], [0.052, 10.19, 17.451], [9.007, 6.361, 17.969], [3.56, 6.707, 14.16], [5.384, 2.286, 12.17], [3.706, 3.572, 12.473], [7.603, 4.066, 14.314], [1.885, 1.918, 15.97], [7.335, 7.506, 17.426], [1.992, 5.887, 17.106], [1.884, 7.302, 15.254], [2.425, 2.344, 13.663], [5.443, 6.218, 17.614], [9.362, 8.649, 15.151], [6.296, 6.377, 15.054], [8.808, 1.164, 15.697], [7.543, 7.971, 15.442], [0.22, 7.473, 17.524]]}, "run_times": ["melt and quench of 2 cells with the learned potential PET-MAD, 64 runs (163 atoms): 2,088 to 6,359 s each on 4 vCPUs (AMD EPYC, Intel Xeon).", "r²SCAN relaxation, 127 runs (163 atoms): 118 to 863 s each on 16 vCPUs (AMD EPYC, Intel Xeon).", "HSE06 single point, 4 runs (163 atoms): 732 to 803 s each on 16 vCPUs (AMD EPYC, Intel Xeon)."]}